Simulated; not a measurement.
{"formula": "Si(SeO3)2", "space_group": "P2_1/c", "property": "relaxed structure and formation energy", "method": {"name": "r²SCAN", "program": "dft", "known_error": "On oxides and halides in our tests, it missed measured formation enthalpies by 0.07 eV per atom and volumes by 1% on average. Its competing phases and elements may have used any of our builds. Put on one zero, their energies agreed within 0.13 meV per atom in nine of ten, but about one magnetic run in fifty ended in another state."}, "notes": ["A learned potential took the relaxation's first steps, and DFT finished it. No distortion of lower symmetry was looked for, except any that an order of spins or orbitals brings, so the crystal may be unstable against one.", "The hull is built from a list of measured and predicted phases of these elements, in the same method. Most of those were relaxed by a learned potential and then loosely by DFT, which in a few left the potential's cell as it was.", "A label such as O1 counts that element's sites, in the structure's order.", "The formation energy is relative to diamond Si, trigonal Se and O₂ molecules.", "Our list of phases has no other structure of this formula, so none was compared.", "The gap in r²SCAN is typically 20 to 30% too narrow, by our tests."], "values": {"formation_energy_eV_per_atom": -1.464, "energy_above_hull_meV_per_atom": 13, "cohesive_energy_eV_per_atom": 4.44, "band_gap_eV": 5.09, "gap_is_direct": false, "least_direct_gap_eV": 5.12, "density_g_per_cm3": 3.96, "volume_Å3_per_atom": 13.13, "magnetic_order": "none", "dimensions_of_bonding": 3, "is_polar": false, "nearest_neighbours_Å": {"Se–O": 1.71, "Si–O": 1.78}, "neighbours": {"Si": "6 O (4 at 1.78 and 2 at 1.80 Å) [SiO₆ octahedron]", "Se": "3 O (2 at 1.71 and 1 at 1.73 Å) [SeO₃ trigonal pyramid]", "O1": "1 Se at 1.71 Å and 1 Si at 1.78 Å (Se–O–Si 122°)", "O2": "1 Se at 1.73 Å and 1 Si at 1.78 Å (Se–O–Si 127°)", "O3": "1 Se at 1.71 Å and 1 Si at 1.80 Å (Se–O–Si 122°)"}, "lowest_mixture_of_other_formulas": [{"formula": "SeO2", "space_group": "P4_2/mbc", "share_of_atoms": 0.667, "formation_energy_eV_per_atom": -0.705, "structure_is_from": "the Materials Project"}, {"formula": "SiO2", "space_group": "P3_221", "share_of_atoms": 0.333, "formation_energy_eV_per_atom": -3.021, "structure_is_from": "the Materials Project"}], "energy_above_that_mixture_meV_per_atom": 13}, "structure": {"cell": {"a": 4.935, "b": 6.751, "c": 8.587, "beta": 124.29}, "sites": [["Si", "2a", 0, 0, 0], ["Se", "4e", 0.3013, 0.165, 0.788], ["O", "4e", 0.1897, 0.0913, 0.2333], ["O", "4e", 0.2688, 0.154, 0.9777], ["O", "4e", 0.2855, 0.7026, 0.5889]], "relaxed_in": "r²SCAN", "before_relaxation": {"source": "a guess, made by putting other elements into another crystal's structure, and relaxing or resizing it with learned potentials", "space_group": "P2_1/c", "cell": {"a": 4.927, "b": 6.695, "c": 8.652, "beta": 123.99}, "sites": [["Si", "2a", 0, 0, 0], ["Se", "4e", 0.3013, 0.16, 0.7887], ["O", "4e", 0.1794, 0.096, 0.2292], ["O", "4e", 0.2722, 0.1536, 0.9791], ["O", "4e", 0.2873, 0.7035, 0.5943]]}}, "notes_on_the_results": {"notes": ["Through its 6 O, Si shares corners with 6 Se. Through its 3 O, Se shares corners with 3 Si.", "The relaxed crystal is itself among the listed phases, one built by analogy with a form of GeSe₂O₆.", "No moments survive from a start with parallel spins.", "The band gap is indirect, from a point near k = (0, 0.24, 0) to a point near k = (0.17, 0, −0.04). The least direct gap lies at a point near k = (0.11, 0.22, −0.06). Here k is in the reciprocal axes of the conventional cell."]}, "run_times": {"relaxation_and_ground_state": ["The learned potential PET-MAD, first guess at the structure, which DFT may not use (18 atoms): 11 s on 4 vCPUs (Intel Xeon).", "r²SCAN single point (18 atoms, 48 k-points, spin-polarised): 24 s on 4 vCPUs (AMD EPYC).", "r²SCAN relaxation (18 atoms, 48 k-points, 7 steps): 12 s on 16 vCPUs (AMD EPYC).", "r²SCAN single point (18 atoms, 160 k-points): 8 s on 16 vCPUs (AMD EPYC).", "r²SCAN single point with band energies, 2 runs (18 atoms, 40 k-points): 8 s (bands at 63 k-points) and 10 s (bands at 110 k-points) on 16 vCPUs (AMD EPYC).", "r²SCAN single point with band energies (18 atoms, 40 k-points, bands at 31 k-points): 18 s on 4 vCPUs (AMD EPYC).", "Together these used 14 vCPU-minutes."]}}